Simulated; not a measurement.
{"material": "amorphous Zr₅₇Hf₄₃ oxide", "nominal_atomic_percent": {"Hf": 14.33, "O": 66.67, "Zr": 19.0}, "how_its_cells_were_made": "The learned potential PET-MAD-S 1.6 cooled 6 melts of about 100 atoms (starting temperature 4000 to 4500 K) at 95 to 270 K/ps, with its pressure corrected to DFT's, to 45% of their starting temperature, and then to 300 K in a few ps. VASP, in r²SCAN+rVV10 without spin, then relaxed each glass's atoms and volume at 0 K. Springs kept the hot anions from pairing. So fast a quench leaves more disorder than a real glass has, and the composition may really crystallise or unmix.", "cell": "Number 4 of 6. One cell's values scatter about the glass's.", "atoms_in_the_cell": {"Hf": 14, "O": 66, "Zr": 19}, "structure": {"method": "A learned potential's quench, last relaxed in r²SCAN+rVV10 by our DFT code.", "cubic_cell_side_angstrom": 10.635, "positions_angstrom": {"Hf": [[10.06, 3.05, 7.07], [4.45, 10.62, 10.45], [4.35, 5.42, 10.44], [0.65, 0.18, 7.13], [7.3, 6.03, 3.25], [0.65, 5.29, 9.13], [8.73, 8.69, 4.66], [5.94, 8.2, 8.63], [1.86, 0.45, 1.56], [0.49, 9.03, 10.32], [4.55, 2.91, 1.75], [1.87, 2.06, 4.32], [3.06, 5.66, 2.85], [0.13, 6.24, 5.45]], "O": [[2.77, 2.05, 2.51], [2.71, 9.48, 9.68], [2.28, 1.15, 7.9], [0.39, 8.24, 4.67], [7.1, 7.51, 4.67], [7.36, 10.31, 4.7], [1.28, 9.08, 1.52], [4.56, 9.2, 7.55], [0.26, 3.04, 3.17], [9.08, 7.06, 6.57], [7.54, 1.61, 8.62], [1.89, 5.49, 4.76], [5.15, 6.57, 3.46], [9.43, 9.94, 6.32], [1.28, 7.17, 9.71], [4.37, 8.93, 4.46], [3.99, 6.81, 1.24], [9.32, 6.65, 3.84], [9.43, 4.62, 8.2], [2.81, 5.04, 9.06], [7.42, 6.75, 1.34], [3.18, 0.61, 5.08], [0.39, 9.06, 8.23], [0.49, 1.69, 5.81], [5.68, 1.48, 6.35], [1.27, 3.7, 7.64], [9.88, 5.41, 0.02], [6.42, 9.18, 2.34], [8.89, 3.0, 0.3], [4.6, 3.34, 10.11], [7.09, 4.33, 4.3], [0.27, 0.49, 0.25], [2.2, 9.49, 6.59], [3.36, 7.04, 6.58], [6.02, 4.49, 1.26], [3.14, 4.46, 1.18], [4.28, 4.15, 3.38], [5.62, 2.05, 3.47], [7.82, 7.24, 9.05], [6.67, 4.78, 9.3], [1.28, 0.14, 3.52], [8.43, 1.64, 3.12], [8.76, 4.58, 2.33], [4.69, 5.22, 5.67], [9.87, 7.83, 0.75], [6.69, 3.95, 6.88], [4.09, 3.37, 7.6], [9.94, 4.41, 5.51], [7.25, 9.52, 7.62], [1.07, 6.28, 7.26], [4.76, 1.07, 8.79], [3.64, 10.01, 1.69], [0.99, 5.75, 2.17], [6.23, 6.88, 7.07], [2.53, 7.7, 3.24], [7.95, 0.21, 0.97], [2.93, 1.42, 0.08], [5.95, 9.17, 10.39], [5.53, 1.2, 1.06], [9.09, 9.02, 2.77], [3.09, 3.19, 5.37], [4.37, 7.08, 9.2], [9.08, 9.57, 9.78], [1.05, 3.56, 10.3], [10.13, 1.36, 8.3], [8.56, 2.22, 5.88]], "Zr": [[7.54, 0.62, 6.48], [4.59, 8.36, 2.41], [2.59, 7.98, 8.24], [3.92, 0.39, 6.95], [6.83, 0.59, 2.72], [8.98, 1.17, 10.15], [2.88, 4.92, 6.62], [7.66, 5.55, 7.57], [5.27, 3.36, 5.08], [7.99, 8.77, 0.89], [5.08, 7.22, 5.45], [0.07, 4.09, 1.38], [0.25, 7.65, 2.51], [9.01, 8.58, 7.95], [5.89, 2.87, 8.47], [7.85, 4.87, 0.38], [2.72, 2.79, 9.17], [2.32, 9.34, 4.54], [8.91, 3.26, 3.99]]}}, "density": {"method": "The volume that VASP's r²SCAN+rVV10 gave after the learned potential's quench.", "known_error": "It was 4% from the measured density (root mean square) in 45 oxide glasses and dense films.", "g_per_cm3": 7.3}, "thermal_conductivity": {"method": "Calculated by the harmonic theory of Allen and Feldman, in r²SCAN+rVV10 without spin, by our plane-wave PAW DFT code. That relaxed the cell's atoms again at its volume, to 0.003 eV/Å, and found its force constants by perturbation theory, at 500 eV and Γ. They were interpolated to 4×4×4 wavevectors, with the long-ranged forces of the Born charges. A mode's diffusivity sums its couplings to the others by the heat flux, and we gave that sum's delta function a Gaussian's standard deviation of 1.1 meV, which is four spacings of the lower half of the modes. The modes have Bose–Einstein statistics, and the structure is frozen at every temperature. Anharmonicity, the long free paths of sound waves, any electrons' heat and a film's interfaces are left out.", "known_error": "It usually reads low, and it failed its check on films. For about 55 bulk oxide glasses at room temperature, it gave a median 0.8 of the measured value, and 0.65 to 1.1 for eight in ten. About a quarter of those were measured as diffusivities, which we multiplied by our own heat capacities. For 19 oxide and nitride films the median was 0.8 too, but that range was 0.5 to 1.6, and it predicted the changes between one laboratory's films no better than assuming none. In–Zn and In–Ga–Zn oxides read 0.45 to 0.75, and no oxide of Hf or Zr could be checked. Other temperatures are nearly unchecked, and the cold values can be much lower still, as Si₃N₄'s was at 100 K.", "at_300_k_w_per_m_k": 0.956, "along_x_y_and_z_at_300_k_w_per_m_k": [0.895, 0.982, 0.992], "by_temperature_w_per_m_k": {"100 K": 0.454, "150 K": 0.649, "200 K": 0.79, "250 K": 0.888, "300 K": 0.956, "400 K": 1.04, "500 K": 1.09, "600 K": 1.11}}, "dielectric_response": {"method": "Perturbation theory in r²SCAN+rVV10 by our DFT code, on a shifted 2×2×2 mesh, with the ions' part from the harmonic modes at Γ. One soft mode can dominate that part in a cell.", "known_error": "These weren't themselves checked against measurements. In 356 oxide cells both constants were a median 2% above those of a method in VASP, whose static constant erred by about 25% against measured oxides. That one was 1.6 to 1.8 times too high for five of nine films with much La or Zr, and only 0.4 to 0.6 of the four highest measured constants, those of Nb₂O₅, SrTa₂O₆, LaLuO₃ and a bismuth borate.", "electronic_dielectric_constant": 4.72, "static_dielectric_constant": 25.0, "mean_born_charges_e": {"Hf": 5.13, "O": -2.61, "Zr": 5.28}}, "notes_on_the_results": {"remarks": ["1 of the 6 melts showed Bragg peaks at first, and ended amorphous only when cooled again, faster."]}, "run_times": ["r²SCAN+rVV10 relaxation, perturbation theory with a field and Allen–Feldman sums in our DFT code (99 atoms): 610 s on 16 vCPUs (AMD EPYC)."]}